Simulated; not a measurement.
{"formula": "SnS2", "space_group": "R-3m", "property": "point defect", "of": {"defect": "Sn vacancy", "site": ["Sn", "6c", 0, 0, 0.4445]}, "method": {"name": "HSE06 supercell at one k-point, with the atoms held where r²SCAN+rVV10 left them after a search in PBEsol, and corrected for its size", "program": "VASP 6.6.1, with our DFT code for the band gap and the permittivities, and pydefect 0.10.1 for the correction", "known_error": "This sort of defect wasn't checked systematically, but donors' levels deeper than 0.1 eV were 0.3 eV from measured ones on average, and anion vacancies' 0.5 eV."}, "notes": ["Charges from +4 to −4 were calculated, in a supercell of 63 atoms whose images lie 9.7 Å apart. There, at one mean-value k-point, away from Γ, VASP relaxed 62 defect structures with PBEsol, and then, with r²SCAN+rVV10, the best at each charge that the defect held. A relaxation stops, often at its first step in the second functional, once it is predicted to gain under 4 meV more in the first or 8 meV in the second, and that gain is counted. One that runs out of steps may have up to 50 meV left. The size correction (after Kumagai and Oba) uses a static permittivity of 5.6 to 16.9 by axis. Of two sites it is on the one that is lowest at a charge of −4, by 0.21 eV in PBEsol. Its other charges were started only there, and on another site its levels may differ.", "Only the nearest neighbours are listed, so longer bonds may be left out.", "The remaining notes are on the crystal's structure and ground state.", "The gap in r²SCAN+rVV10 is typically 20 to 30% too narrow, by our tests."], "caution": "Some of these results are doubtful; see the notes after them.", "structure": {"cell": {"a": 3.661, "c": 53.699}, "sites": [["Sn", "3a", 0, 0, 0], ["Sn", "6c", 0, 0, 0.4445], ["S", "6c", 0, 0, 0.1385], ["S", "6c", 0, 0, 0.2494], ["S", "6c", 0, 0, 0.3606]], "relaxed_in": "r²SCAN+rVV10", "starting_structure": "a calculated one from the Materials Cloud three-dimensional crystals database, as copied in the data set Massive Atomic Diversity"}, "values": {"host_band_gap_eV": 2.27, "stable_charges": null, "transition_levels": [{"charges": "+4/0", "above_valence_band_eV": null, "below_conduction_band_eV": null}]}, "ground_state": {"method": "r²SCAN+rVV10", "program": "our DFT code", "energy_above_hull_meV_per_atom": 0, "magnetic_order": "none"}, "notes_on_the_results": {"notes": ["VASP then ran HSE06 on nine of the defect's structures and on the perfect cell, with the atoms held. Those are the states that were stable in r²SCAN or might become so, and the hybrid hasn't tested any other charge. The valence-band top is the perfect cell's highest level, moved by r²SCAN's step from its k-point to the true top, and the gap of 2.3 eV is HSE06's by our DFT code. These values leave out spin–orbit coupling, which hardly changes the ground state's gap.", "The study in r²SCAN has these doubts. The closed shell at a charge of +2 came out unstable beside a stable open one, from whose structure it wasn't started. So a lower form or spin of it may have been missed, and its energy and levels aren't settled. That charge may be the lowest in mid-gap, so the energy there isn't settled. The hybrid ran only on its structures, so a level beside a charge of +2 isn't settled here either.", "As the Fermi level rises through the gap, the defect's charge seems to go from +4 to 0. (+4/0) isn't settled, and came out 0.93 eV above the valence-band top and 1.34 eV below the conduction-band bottom. It takes more than one electron at once (negative U), and there the charge +3 lies 0.19 eV higher, +2 lies 0.17 eV higher and +1 lies 0.08 eV higher. No negative state was found to be stable in the gap (though the crossing (0/−2) lies only 0.12 eV inside the conduction band).", "Counting from the valence-band top, the study from r²SCAN+rVV10's energies, in the same gap, has (+4/+1) at 0.93 eV; (+1/0) at 0.95 eV; (0/−4) at 2.04 eV. Not all of that study's levels are settled.", "At a charge of 0, one S atom nearby moves 2.3 Å, into the empty site, and then has 2 S at 2.07 to 2.12 Å. At a charge of +4, one S atom nearby moves 2.3 Å, into the empty site, and then has 2 S at 2.06 to 2.11 Å, while one other S atom moves 2.2 Å, and 6 atoms have between them formed 4 S–S bonds of 2.03 to 2.11 Å.", "At a charge of +1, HSE06 leaves a force of 0.7 eV/Å, net of any in the perfect cell, on an atom of a localised state that misses being stable by 0.08 eV, so that state might gain up to some tenths of an eV by relaxing.", "At a charge of +4 at least one starting structure didn't settle, or rearranged the whole cell, and is left out. At a charge of −2 or above, the vacancy's holes can bond the anions around it in many ways. So further starting structures brought those anions together, or moved one towards the empty site. The most promising new structures, if any, were also relaxed in r²SCAN+rVV10, and count where it finds them clearly lower. A still lower one isn't ruled out. Not every starting structure settled in the search for a distortion that traps a hole at a charge of −4, so a lower state at a charge of −3 may have been missed."]}, "run_times": {"this_property": ["Our DFT code, r²SCAN single point, 2 runs (9 atoms): 4 s (49 k-points) and 8 s (200 k-points) on 4 vCPUs (AMD EPYC).", "Our DFT code, r²SCAN single point with band energies, 3 runs (9 atoms): from 6 s (49 k-points, bands at 28 k-points) to 8 s (49 k-points, bands at 39 k-points) on 4 vCPUs (AMD EPYC), summing to 21 s.", "Our DFT code, HSE06 single point with band energies (9 atoms, 49 k-points, bands at 2 k-points): 26 s on 16 vCPUs (AMD EPYC).", "Our DFT code, r²SCAN DFPT Γ-point phonons, permittivity and Born charges with their ground state (9 atoms, 100 k-points, further k-points of its own for the field's response): 23 s on 16 vCPUs (AMD EPYC).", "pydefect, finite-size charge corrections, 65 runs: 2 to 4 s each on 4 vCPUs, summing to 3.1 min.", "Its runs, timed or not, include those on the perfect crystal, and the semilocal search for the defect's structures."]}}